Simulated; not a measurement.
{"formula": "Ag8ZnAl4", "space_group": "C2/m", "property": "plasma frequency and Fermi velocity", "method": {"name": "r²SCAN", "program": "The DFT code and BoltzTraP2 26.3.1", "known_error": "In our tests on 28 metals, its plasma frequencies missed the measured ones by 13% in the median and were mostly too high, most of all in the magnets Fe and FeSn, at 1.7 and 2.6 times the measured."}, "notes": ["BoltzTraP2 interpolated the bands from 5931 irreducible k-points. The sums over the Fermi surface are at 300 K, without spin–orbit coupling. The plasma frequency is Drude's, unscreened. All electrons are taken to have one mean free path λ, which isn't calculated. Correlations that make electrons heavier are left out."], "values": {"plasma_frequency_eV": 6.92, "rms_fermi_velocity_1e5_m_per_s": 10.8, "resistivity_times_mean_free_path_1e-16_ohm_m2": 11.9, "lowest_plasma_frequency_eV": 6.44, "highest_plasma_frequency_eV": 7.19, "resistivity_times_mean_free_path_along_best_axis_1e-16_ohm_m2": 11.2, "resistivity_times_mean_free_path_along_worst_axis_1e-16_ohm_m2": 12.6}, "structure": {"cell": {"a": 9.034, "b": 3.993, "c": 11.753, "beta": 93.45}, "sites": [["Ag", "4i", 0.0659, 0, 0.7742], ["Ag", "4i", 0.2411, 0, 0.3119], ["Ag", "4i", 0.3113, 0, 0.0738], ["Ag", "4i", 0.4502, 0, 0.6109], ["Zn", "2a", 0, 0, 0], ["Al", "4i", 0.1497, 0, 0.542], ["Al", "4i", 0.3794, 0, 0.8445]], "relaxed_in": "r²SCAN", "starting_structure": "a calculated one from the Alexandria database"}, "ground_state": {"method": "r²SCAN", "program": "dft", "energy_above_hull_meV_per_atom": 29, "magnetic_order": "none"}, "notes_on_the_results": {"notes": ["The plasma frequency is 7.19 eV along b, 7.09 at 6° from the normal to the ab plane and 6.44 at 6° from a, with a root mean square of 6.92. On their own k-mesh, these sums have 0.26 states per eV and atom at the Fermi level.", "The resistivity times λ is 11.2 × 10⁻¹⁶ Ω m² along b, 11.9 at 5° from c and 12.6 at 5° from the normal to the bc plane, with a harmonic mean of 11.9."]}, "run_times": {"this_property": ["r²SCAN single point with band energies, 18 runs (13 atoms, 240 k-points): from 15 s (bands at 111 k-points) to 31 s (bands at 741 k-points) on 16 vCPUs (AMD EPYC), summing to 7.6 min.", "BoltzTraP2, band interpolation and Boltzmann transport, 4 runs (13 atoms, 7 bands): from 14 s (290 irreducible k-points) to 29 s (2,008 irreducible k-points) on 4 vCPUs (AMD EPYC), summing to 72 s.", "BoltzTraP2, band interpolation and Boltzmann transport (13 atoms, 7 bands, 5,931 irreducible k-points): 99 s on 32 vCPUs (AMD EPYC).", "Together these used 3.0 vCPU-hours."]}}